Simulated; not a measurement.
{"material": "amorphous Dy₀.₈Zn₀.₂O₁.₄ on InP", "family": "amorphous insulators on silicon, germanium and other cubic channels", "design": {"channel": "InP", "host": "Dy", "guest": "Zn", "share": 0.2, "nitrogen": 0}, "what": "band alignment of amorphous Dy₀.₈Zn₀.₂O₁.₄ and InP(001), as the mean of 10 stacks", "method": "A stack is periodic, with two abrupt interfaces on InP(001), and has no native oxide, interlayer, hydrogen or fixed charge. Both of the channel's faces end in In. The insulator has just enough extra anions to take the electrons of the faces' cut bonds. The insulator was melted and quenched between the faces by the learned potential PET-MAD, with every mass set to 25 u, under restraints that keep the channel whole, its back bonds free of anions, the anions apart and the film unpolarised. Then r²SCAN relaxed it for up to about eight steps at one k-point, with the channel's inner planes held, and lined up the two sides by the potentials at their atoms. The insulator's edges are medians over 6 cells of the glass alone, which PET-MAD quenched and r²SCAN relaxed. They are from PBE0 with 1/ε∞ of exact exchange, in one snapshot of PET-MAD's zero-point and 300 K vibrations. The channel's edges are HSE06's at r²SCAN's lattice, with the valence edge raised as spin–orbit coupling raises r²SCAN's. The code is our DFT code, but for the channel's lattice and spin–orbit shift and the glass's ε∞, which are VASP's. The optical permittivity is from r²SCAN in VASP.", "check_against_measurements": {"summary": "This method failed its check, against internal photoemission from one group on 12 channels and photoemission from seven groups on silicon. Between channels, a change in the insulator's conduction edge over the channel's valence edge was 0.68 eV off (root mean square), where 0.5 was allowed and predicting no change gives 0.70. A change of insulator was 0.69 eV off for electrons, against 0.64, and 0.87 for holes, against 0.92. Without silica, both were about twice as far off as predicting no change. Against internal photoemission, the conduction edges of insulators other than silica lay 0.5 eV too low on silicon, on average, and 0.5 eV too high on germanium. Barriers for holes were 0.7 eV too high on average, and Al₂O₃'s and HfO₂'s on silicon 0.9 to 2.3 eV too high. Nine of the alloy channels weren't compared, SiGe among them. The channel's gap, which the barrier for electrons subtracts, is unchecked, as are the density, the permittivity and the bonds.", "properties": {}}, "known_limit": "Where our DFT code holds a lanthanide's 4f shell in the core, it uses pslibrary's PAW files with an added f projector. That projector was set by agreement with VASP, so a repeat in VASP isn't wholly independent.", "caveats": ["The potential feels no long-range field, and it sets where the ions near the interface end up, and so the interface's dipole. Melting eight pairs again in r²SCAN moved their mean barriers by up to 0.7 eV, and the standard errors leave that out.", "A stack has a gap if r²SCAN gives it over 0.3 eV at its one k-point. The others are averaged in, and the mean is unsound if they are the majority.", "The learned potential treated Dy as Y. DFT has Dy with its 4f shell in the core, so the edges leave out any 4f levels.", "By our own rule, a cell is partly crystallised if its cations' strongest Bragg peak is over half a perfect crystal's. Glassy ones have 0.15 to 0.4 of it, and some lie between.", "The hybrid's gaps of these glasses can miss those of real films by about 2 eV either way. Silica's is 9.9 eV against a measured 8.9 (Afanas'ev and Stesmans, 2000)."], "percent_of_stacks_with_a_gap": 100.0, "channel_gap_ev": 1.329, "values": {"electron_barrier_ev": 1.962, "hole_barrier_ev": 1.799, "insulator_gap_ev": 5.09, "density_g_cm3": 7.843, "optical_permittivity": 3.862}, "standard_errors_of_sampling": {"electron_barrier_ev": 0.077, "hole_barrier_ev": 0.065, "insulator_gap_ev": 0.062, "density_g_cm3": 0.107, "optical_permittivity": 0.043}, "standard_deviation_between_stacks_ev": 0.182, "with_the_glass_edges_from": {"r2scan": {"electron_barrier_ev": 1.352, "hole_barrier_ev": 0.761}, "hse06": {"electron_barrier_ev": 1.709, "hole_barrier_ev": 1.467}, "dielectric_dependent_pbe0_at_rest": {"electron_barrier_ev": 2.07, "hole_barrier_ev": 1.895}}, "partly_crystallised_but_counted_with_the_rest": {"stacks": "0 of 10", "cells_of_the_glass": "0 of 6"}, "definitions": "The barrier for holes is the channel's valence edge less the insulator's, and that for electrons is the insulator's conduction edge less the channel's. By our own rule, the glass's valence edge passes over one filled level for every 20 anions, which in oxides usually puts it 0.2 to 0.7 eV under the highest, and with nitrogen can put it further. Its conduction edge passes over up to as many empty levels that are spread over fewer than ten atoms.", "run_times": ["r²SCAN and HSE06 on the channel's crystal in our DFT code (8 atoms): 28 s on 16 vCPUs (AMD EPYC).", "melt, quench and vibrations of the glass with PET-MAD, 6 runs (108 atoms): 1,653 to 3,353 s each on 4 vCPUs (AMD EPYC).", "r²SCAN relaxation of the glass in our DFT code, 6 runs (108 atoms): 165 to 461 s each on 16 vCPUs (AMD EPYC, Intel Xeon).", "levels of the glass in our DFT code, once with HSE06 and twice with dielectric-dependent PBE0, 6 runs (108 atoms): 249 to 679 s each on 16 vCPUs (AMD EPYC, Intel Xeon).", "melt and quench of the insulator on the channel with PET-MAD, 10 runs (244 atoms): 631 to 1,243 s each on 16 vCPUs (AMD EPYC, Intel Xeon).", "r²SCAN relaxation of the stack in our DFT code, 10 runs (244 atoms): 230 to 444 s each on 16 vCPUs (AMD EPYC, Intel Xeon)."]}